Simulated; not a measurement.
{"formula": "C6H10N2S2", "space_group": "C2/c", "property": "spin–orbit splittings at the band edges", "method": {"name": "r²SCAN with spin–orbit coupling", "program": "dft", "known_error": "In our tests on 11 semiconductors with no atom heavier than tellurium, r²SCAN's split-off energies were typically 5% under the measured ones (in Carrier and Wei, arXiv:cond-mat/0403409), while its gaps are usually too narrow, and its spin splittings have had only one test against measurement (Sakano et al., arXiv:1205.3005)."}, "notes": ["The bands, and so the gap, were made self-consistent with spin–orbit coupling, with no atom moved.", "The crystal has an inversion, which with time reversal keeps every level twofold, so no band's spins are split.", "Coordinates of k are in the reciprocal axes of the conventional cell."], "caution": "The crystal's structure or ground state is in some doubt; see the notes after the results.", "structure": {"cell": {"a": 10.379, "b": 7.323, "c": 10.208, "beta": 96.51}, "sites": [["C", "8f", 0.0451, 0.1325, 0.1964], ["C", "8f", 0.072, 0.1902, 0.747], ["C", "8f", 0.2061, 0.0431, 0.5914], ["H", "8f", 0.0988, 0.3075, 0.6901], ["H", "8f", 0.1245, 0.1972, 0.8461], ["H", "8f", 0.1674, 0.1241, 0.5058], ["H", "8f", 0.2103, 0.3869, 0.3565], ["H", "8f", 0.2648, 0.4096, 0.9409], ["N", "8f", 0.1071, 0.0237, 0.6799], ["S", "8f", 0.0593, 0.3207, 0.1061]], "relaxed_in": "r²SCAN+rVV10", "starting_structure": "a measured one from the Crystallography Open Database"}, "values": {"r²SCAN_gap_without_the_coupling_eV": 1.91, "r²SCAN_gap_with_the_coupling_eV": 1.91, "valence_top_at": "zone-boundary point k = (0.5, 0.5, 0)", "conduction_bottom_at": "Γ", "valence_spin_splitting_meV": 0, "valence_spin_splitting_coefficient_α_eV_Å": 0, "conduction_spin_splitting_meV": 0, "conduction_spin_splitting_coefficient_α_eV_Å": 0}, "ground_state": {"method": "r²SCAN+rVV10", "program": "dft", "energy_above_hull_meV_per_atom": 181, "magnetic_order": "none"}, "notes_on_the_results": {"notes": ["Without the coupling, neither edge is a threefold level that lies clear of the other bands, so no split-off energy is given.", "The remaining notes are on the crystal's structure and ground state.", "Its volume ends 6% smaller than in the measured structure from which it began. The calculation leaves out thermal and zero-point expansion.", "In our tests on crystals of molecules, so narrow a gap in r²SCAN+rVV10 was typically 25 to 40% narrower than HSE06's, which may itself be too narrow."]}, "run_times": {"this_property": ["r²SCAN single point (40 atoms, 30 k-points): 20 s on 4 vCPUs (Intel Xeon).", "r²SCAN single point (40 atoms, 100 k-points): 7 s on 16 vCPUs (AMD EPYC).", "r²SCAN single point with band energies, 3 runs (40 atoms, 30 k-points): from 4 s (bands at 15 k-points) to 9 s (bands at 49 k-points) on 16 vCPUs (AMD EPYC), summing to 19 s.", "r²SCAN+SOC single point with band energies (40 atoms, 30 k-points, with a search for the band edges over many further k-points): 19 s on 16 vCPUs (AMD EPYC).", "Together these used 13 vCPU-minutes."]}}